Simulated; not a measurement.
{"formula": "NaAg2AlF6", "space_group": "R-3", "property": "Bader charges", "method": {"name": "r²SCAN, with Bader's analysis of the density", "program": "our DFT code", "known_error": "In our tests on over 100 crystals, our DFT code's and VASP's mean charges of an element differed by 0.01 e in the median, and by about 0.3 e at most, in perchlorates, where our DFT code's match a calculation with all the electrons."}, "notes": ["A Bader charge is not an oxidation state: in a salt it's usually smaller, and in an alloy it also counts how the atoms share the space.", "Our own script averages the atoms' charges, and gives any maximum of the density on a bond between two like atoms of a non-metal or metalloid to those atoms.", "The remaining notes are on the crystal's structure and ground state.", "r²SCAN puts Cu's and Ag's filled d levels too high, so such a compound's gap is typically 1 to 2 eV too narrow, and can close."], "values": {"mean_charges_e": {"Na": 0.9, "Ag": 0.8, "Al": 2.64, "F": -0.86}, "mean_basin_volumes_Å3": {"Na": 7.4, "Ag": 18.6, "Al": 3.0, "F": 12.7}}, "structure": {"cell": {"a": 5.623, "c": 13.551}, "sites": [["Na", "3a", 0, 0, 0], ["Ag", "6c", 0, 0, 0.2513], ["Al", "3b", 0, 0, 0.5], ["F", "18f", 0.0412, 0.4456, 0.2434]], "relaxed_in": "r²SCAN", "starting_structure": "a calculated one, made by putting other elements into a structure from the Materials Project or the Crystallography Open Database and relaxing it with the learned potential PET-OMat"}, "ground_state": {"method": "r²SCAN", "program": "our DFT code", "energy_above_hull_meV_per_atom": 0, "magnetic_order": "none"}, "run_times": {"this_property": ["Our DFT code, r²SCAN single point with Bader charges (10 atoms, 7×7×7 k-mesh): 14 s on 4 vCPUs (Intel Xeon)."]}}